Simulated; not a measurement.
{"formula": "Co2Rh3Ir3", "space_group": "Immm", "property": "relaxed structure and formation energy", "method": {"name": "r²SCAN", "program": "dft", "known_error": "On magnetic metals in our tests, it missed measured formation enthalpies by 0.08 eV per atom and volumes by 2% on average. Its competing phases and elements may have used any of our builds. Put on one zero, their energies agreed within 0.13 meV per atom in nine of ten, but about one magnetic run in fifty ended in another state."}, "notes": ["A learned potential took the relaxation's first steps, and DFT finished it. No distortion of lower symmetry was looked for, except any that an order of spins or orbitals brings, so the crystal may be unstable against one.", "The values with spin–orbit coupling rest on a further run, with no atom moved and the spins started along c. All the others leave it out.", "The hull is built from a list of measured and predicted phases of these elements, in the same method. Most of those were relaxed by a learned potential and then loosely by DFT, which in a few left the potential's cell as it was.", "In our tests the cohesive energies of 22 transition metals missed by 0.4 eV per atom on average, and a compound carries its elements' errors in proportion.", "The states at the Fermi level are averaged over about 0.1 eV.", "A label such as Rh1 counts that element's sites, in the structure's order.", "The formation energy is relative to ferromagnetic fcc Co (lower in r²SCAN than its usual form), fcc Rh and fcc Ir.", "Our list of phases has no other structure of this formula, so none was compared.", "r²SCAN puts the magnetic metals Cr, Fe and Co too low in energy beside many of their compounds, so one that has been made can seem unstable, most of all where that element is among its competing phases. In our tests, the formation energies of CoSb, Co₂P, Zr₂Co, HfCo₂, FeGe, FeSi and Cr₃Si lay about 0.1 to 0.2 eV per atom above measured ones, but those of Pt's alloys with Cr or Fe (CrPt₃, FePt, FePt₃ and Fe₃Pt) lay about as far below.", "r²SCAN can give a metal moments that are too large, or that the real one lacks, and can choose the wrong order."], "structure": {"cell": {"a": 3.804, "b": 3.811, "c": 14.638}, "sites": [["Co", "4i", 0, 0, 0.249], ["Rh", "2a", 0, 0, 0], ["Rh", "4j", 0.5, 0, 0.1298], ["Ir", "2c", 0.5, 0.5, 0], ["Ir", "4j", 0.5, 0, 0.3689]], "relaxed_in": "r²SCAN", "before_relaxation": {"source": "a calculated one from the Alexandria database", "space_group": "Immm", "cell": {"a": 3.823, "b": 3.83, "c": 14.801}, "sites": [["Co", "4i", 0, 0, 0.249], ["Rh", "2a", 0, 0, 0], ["Rh", "4j", 0.5, 0, 0.1299], ["Ir", "2c", 0.5, 0.5, 0], ["Ir", "4j", 0.5, 0, 0.369]]}}, "values": {"formation_energy_eV_per_atom": 0.023, "energy_above_hull_meV_per_atom": 50, "cohesive_energy_eV_per_atom": 5.87, "band_gap_eV": 0.0, "states_at_fermi_level_per_eV_per_atom": 0.96, "unenhanced_sommerfeld_coefficient_mJ_per_K2_per_mol_of_atoms": 2.26, "density_g_per_cm3": 15.7, "volume_Å3_per_atom": 13.26, "magnetic_order": "ferromagnetic", "kind_of_order_is_decided_in_this_method": true, "net_moment_μB_per_formula_unit": 4.74, "formation_energy_with_spin_orbit_eV_per_atom": 0.015, "band_gap_with_spin_orbit_eV": 0.0, "states_at_fermi_level_with_spin_orbit_per_eV_per_atom": 0.98, "dimensions_of_bonding": 3, "is_polar": false, "nearest_neighbours_Å": {"Co–Ir": 2.57, "Co–Rh": 2.58, "Rh–Ir": 2.69, "Rh–Rh": 2.69}, "neighbours": {"Co": "4 Ir (2 at 2.57 and 2 at 2.59 Å), 4 Rh (2 at 2.58 and 2 at 2.60 Å) and 4 Co at 2.69 Å [cuboctahedron]", "Rh1": "4 Rh at 2.69 Å and 8 Ir (4 at 2.69 and 4 at 2.70 Å) [cuboctahedron]", "Rh2": "4 Co (2 at 2.58 and 2 at 2.60 Å), 2 Rh at 2.69 Å and 6 Ir at 2.69 Å [cuboctahedron]", "Ir1": "8 Rh at 2.69 Å and 4 Ir at 2.70 Å [cuboctahedron]", "Ir2": "4 Co (2 at 2.57 and 2 at 2.59 Å), 6 Rh (4 at 2.69 and 2 at 2.70 Å) and 2 Ir at 2.70 Å [cuboctahedron]"}, "lowest_mixture_of_other_formulas": [{"formula": "RhIr2", "space_group": "Immm", "share_of_atoms": 0.562, "formation_energy_eV_per_atom": -0.027, "structure_is_from": "Alexandria"}, {"formula": "Co7Rh6", "space_group": "R-3m", "share_of_atoms": 0.406, "formation_energy_eV_per_atom": -0.029, "structure_is_from": "our own calculations"}, {"formula": "Co", "share_of_atoms": 0.031}], "energy_above_that_mixture_meV_per_atom": 50}, "run_times": {"relaxation_and_ground_state": ["The learned potential PET-OMat, first guess at the structure, which DFT may not use (8 atoms): 7 s on 4 vCPUs (AMD EPYC).", "r²SCAN single point, 7 runs (8 atoms): from 12 s (120 k-points, spin-polarised) to 39 s (400 k-points, spin-polarised, light settings) on 4 vCPUs (AMD EPYC), summing to 2.6 min.", "r²SCAN single point, 11 runs (spin-polarised): from 14 s (16 atoms, 200 k-points, light settings) to 66 s (16 atoms, 240 k-points, light settings) on 16 vCPUs (AMD EPYC), summing to 5.8 min.", "r²SCAN relaxation, 3 runs (spin-polarised): from 17 s (8 atoms, 384 k-points, 5 steps) to 27 s (16 atoms, 196 k-points, 5 steps) on 16 vCPUs (AMD EPYC), summing to 69 s.", "r²SCAN single point with band energies (8 atoms, 972 k-points, bands at 327 k-points, spin-polarised): 30 s on 16 vCPUs (AMD EPYC).", "r²SCAN single point with density of states (8 atoms, 243 k-points, 1,944-point k-mesh for the density of states, spin-polarised): 13 s on 16 vCPUs (AMD EPYC).", "r²SCAN+SOC single point with density of states (8 atoms, 243 k-points, 1,944-point k-mesh for the density of states): 48 s on 16 vCPUs (AMD EPYC).", "Together these used 2.5 vCPU-hours."]}}